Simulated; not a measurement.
{"formula": "CsC10", "space_group": "Im-3", "property": "spin–orbit splittings at the band edges", "method": {"name": "r²SCAN with spin–orbit coupling", "program": "dft", "known_error": "In our tests on 11 semiconductors with no atom heavier than tellurium, r²SCAN's split-off energies were typically 5% under the measured ones (in Carrier and Wei, arXiv:cond-mat/0403409), while its gaps are usually too narrow, and its spin splittings have had only one test against measurement (Sakano et al., arXiv:1205.3005)."}, "notes": ["The bands, and so the gap, were made self-consistent with spin–orbit coupling, with no atom moved.", "The crystal has an inversion, which with time reversal keeps every level twofold, so no band's spins are split.", "Coordinates of k are in the reciprocal axes of the conventional cell."], "structure": {"cell": {"a": 11.861}, "sites": [["Cs", "12e", 0.2222, 0, 0.5], ["C", "24g", 0, 0.06, 0.2937], ["C", "48h", 0.0607, 0.2185, 0.1949], ["C", "48h", 0.0984, 0.1206, 0.2559]], "relaxed_in": "r²SCAN", "starting_structure": "a measured one from the Crystallography Open Database"}, "values": {"r²SCAN_gap_without_the_coupling_eV": 0.79, "r²SCAN_gap_with_the_coupling_eV": 0.78, "valence_top_at": "near k = (0.12, 0.13, 0.12)", "conduction_bottom_at": "Γ", "valence_spin_splitting_meV": 0, "valence_spin_splitting_coefficient_α_eV_Å": 0, "conduction_split_off_energy_eV": 0.008, "conduction_spin_splitting_meV": 0, "conduction_spin_splitting_coefficient_α_eV_Å": 0}, "ground_state": {"method": "r²SCAN", "program": "dft", "energy_above_hull_meV_per_atom": 249, "magnetic_order": "none"}, "notes_on_the_results": {"notes": ["Without the coupling, the conduction edge at Γ is a threefold level. With it, the edge there is twofold, counting spins, and a fourfold level lies 8.1 meV higher, which is the split-off energy.", "Without the coupling, the valence edge isn't a threefold level that lies clear of the other bands, so it gets no split-off energy.", "The remaining notes are on the crystal's structure and ground state.", "At its size, the gap in r²SCAN is typically 20 to 40% too narrow, by our tests, and can be under half the real one."]}, "run_times": {"this_property": ["r²SCAN+SOC single point with band energies (66 atoms, 3×3×3 k-mesh, with a search for the band edges over many further k-points): 25 s on 16 vCPUs (AMD EPYC)."]}}